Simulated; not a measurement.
{"formula": "BaBiF6", "space_group": "P4_2/mcm", "property": "electronic permittivity and Born charges", "method": {"name": "HSE06 perturbation theory, with the ions held, on the structure from r²SCAN, in its magnetic order", "program": "dft", "known_error": "In our tests of HSE06 on 15 magnetic insulators, beside four in which it gave no value or didn't finish, the electronic permittivity was typically 6% from the measured one, and no crystal's mean error was much over 10%, except in two compounds of Eu, whose values were 20 and 51% too high."}, "notes": ["The indices and the reflectance, at normal incidence, hold well below the gap and above the vibrations, and the polarisability is by Clausius and Mossotti's relation. A single permittivity is a mean over directions, and the single index and the reflectance follow from the mean electronic permittivity. The principal indices are listed lowest first, and the birefringence is their spread.", "Tensors have x along a and y in the plane of a and b, and a Born tensor is that of the atom at its site's listed position, with a row for each direction of the field. An element's sites are numbered in the structure's order.", "The structure's stability wasn't tested in HSE06.", "The values leave out spin–orbit coupling.", "The remaining notes are on the crystal's structure and ground state.", "r²SCAN can choose the wrong magnetic order, or give one to a crystal that really has none."], "caution": "Some of these results are doubtful; see the notes after them.", "structure": {"cell": {"a": 5.584, "c": 9.257}, "sites": [["Ba", "2b", 0, 0, 0.25], ["Bi", "2c", 0.5, 0.5, 0], ["F", "4i", 0.2241, 0.2241, 0], ["F", "8o", 0.3021, 0.3021, 0.3449]], "relaxed_in": "r²SCAN", "starting_structure": "a calculated one from the Open Quantum Materials Database"}, "values": {"electronic_permittivity": 2.49, "refractive_index": 1.58, "principal_refractive_indices": [1.558, 1.588, 1.588], "birefringence": 0.03, "reflectance_below_the_gap": 0.05, "electronic_polarisability_Å3_per_formula_unit": 11.4, "electronic_permittivity_tensor": [[2.52, 0, 0], [0, 2.52, 0], [0, 0, 2.43]], "born_charges_e": [{"site": "Ba", "mean": 2.91, "tensor": [[3.08, 0, 0], [0, 3.08, 0], [0, 0, 2.57]]}, {"site": "Bi", "mean": 4.05, "tensor": [[3.99, -0.14, 0], [-0.14, 3.99, 0], [0, 0, 4.15]]}, {"site": "F1", "mean": -1.16, "tensor": [[-1.28, -0.65, 0], [-0.65, -1.28, 0], [0, 0, -0.91]]}, {"site": "F2", "mean": -1.16, "tensor": [[-1.13, -0.57, -0.47], [-0.57, -1.13, -0.47], [-0.53, -0.53, -1.22]]}]}, "ground_state": {"method": "r²SCAN", "program": "dft", "energy_above_hull_meV_per_atom": 105, "magnetic_order": "ferromagnetic", "kind_of_order_is_decided_in_this_method": false}, "notes_on_the_results": {"notes": ["Where the gap without exact exchange is narrow or closed, as it is here, HSE06's electronic permittivity can be far off. In our test on PbS, as HSE06 relaxed it, it was 24% too low.", "The remaining notes are on the crystal's structure and ground state.", "Learned potentials relaxed some other structures of this formula and put them higher, and DFT didn't calculate them, so one may still be lower.", "The magnetic order is undecided, since a rougher run with opposed spins, which are slight within the atomic spheres, ended near or below parallel spins and wasn't followed up.", "In r²SCAN, a gap as narrow as this crystal's is often half the real one, or less.", "By the formula's charges, its Bi has a partly filled s shell, so in the real crystal those ions may split into two valences, and have no moments. In our tests the lowest forms of BaBiO₃, SrBiO₃ and BiO₂ had two Bi sites and no moments."]}, "run_times": {"this_property": ["HSE06 single point (16 atoms, 16 k-points, spin-polarised): 29 s on 16 vCPUs (Intel Xeon).", "HSE06 DFPT permittivity and Born charges with their ground state (16 atoms, 16 k-points, further k-points of its own for the field's response, spin-polarised): 3.0 min on 32 vCPUs (Intel Xeon).", "Together these used 1.7 vCPU-hours."]}}